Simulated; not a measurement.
{"fragment": "Pt(PF3)", "formula": "PtPF3", "face": "Pt(111)", "about": "Part of a network of reactions for the thermal atomic layer deposition of Pt on itself. The slab was cut from the crystal at rev-vdW-DF2's lattice (a = 3.954 Å), and is 6.8 Å thick, with its lowest 50% of atoms held. In rev-vdW-DF2's tests of this slab with Cl, CO and an adatom, a finer k-mesh than the energies' moved an energy of adsorption by up to 0.02 eV (1.5%), a wider cell (where the site was the same) by 0.03 eV (1.7%), and more held layers by 0.04 eV (2.7%), where the percentages are of those energies' mean size.", "method": "Plane-wave PAW DFT. rev-vdW-DF2 made the structures and vibrations, from starts that learned potentials proposed, and r²SCAN+rVV10, optB88-vdW and RPBE are single points on those structures. optB88-vdW is close kin to rev-vdW-DF2, so their agreement shows little, and RPBE has no dispersion, so it binds large fragments too weakly. A star marks what is adsorbed. Each fragment is alone in its cell on a clean face, where a film that grows is crowded and rough. Energies are electronic, with no zero-point energy unless they say so. The slab is Pt76, with its lowest 38 atoms held, in a cell of 1.29 nm² by 25 Å, with a dipole correction. Its k-mesh is 2×2 shifted for structures and 3×3 shifted for energies, which are extrapolated from a Gaussian smearing of 0.2 eV. Each energy had a search for lower electronic states. rev-vdW-DF2's also tested for a magnet, and the other methods have spin only where it found one. Free molecules and solids were relaxed in rev-vdW-DF2 too, in cells and meshes of their own, and each method has one cutoff for them and the slab. Atoms count as bonded within 1.22 times the sum of their covalent radii plus 0.1 Å, and hollows of different stacking aren't told apart. Wavenumbers are with the slab held still, so by the reduced mass the stretch of a bond to one of its atoms is too low, by up to about half where that atom is much the lighter.", "search": "The learned potential PET-MAD relaxed 112 starts, which were made by docking it at random sites. It then tried 96 changes to the lowest. Another learned potential relaxed 144 more starts. DFT relaxed 5 of the proposed structures.", "known_errors": ["Against 9 binding energies of H, O and small molecules on Ru, Rh and Ir, derived from measurements, the mean absolute error was 0.33 eV (29% of the mean size) in rev-vdW-DF2, 0.49 (43%) in r²SCAN+rVV10, 0.33 (29%) in optB88-vdW and 0.29 (25%) in RPBE. In rev-vdW-DF2, all of them were too strong. RPBE's error is mostly that of NH₃ and two alkanes, which it binds too weakly or not at all. In rev-vdW-DF2, 7 differences between them of over 0.2 eV (0.61 on average) were 25% off, and 100% had the right sign. So rev-vdW-DF2 missed our pass mark (0.2 eV and 25%, with differences under 50% off and 85% right in sign). Trends between faces are barely tested. No measured case had a halogen, a precursor or a large ligand, or was on Mo or a compound.", "In all 26 whole reactions that were checked against tabulated enthalpies (of metal halides, carbonyls and RuO₄), all four methods put the way from the gaseous precursor to the film too far uphill, by a mean 1.6 to 1.9 eV a molecule (47% to 57% of the mean size). Their spread doesn't show this error, and how it's shared among the steps is unknown.", "A random 75 early fragments were searched again, about three times as hard and from another seed. In rev-vdW-DF2 that found a state over 0.1 eV lower (3% of a mean formation energy) in 6 of them, by at most 0.8 eV. The larger ones among them had had about 50 to 65 starts on PET-MAD, where later ones have 112."], "first_starts_that_became_something_else_on_PET-MAD": {"Pt(PF2)* + F*": 14, "Pt* + PF3*": 2}, "formation_energy_eV": {"reaction": "Pt(solid) + 3 HF(g) + PH3(g) → Pt(PF3)* + 3 H2(g)", "rev-vdW-DF2": -2.23, "r²SCAN+rVV10": -2.61, "optB88-vdW": -2.42, "RPBE": -1.58, "range": "1.03 eV, 47% of their mean size (0.38 eV without RPBE)", "signs": "agree"}, "in_rev-vdW-DF2": {"bonded": "Pt to 3 Pt", "bonds_to_the_slab_Å": {"Pt1–Pt(s)": [2.59, 2.65, 2.65]}, "own_bonds_Å": {"Pt1–P3": 2.15, "F2–P3": 1.57, "P3–F4": 1.57, "P3–F5": 1.57}, "bader_charge_e": 0.08, "bader_charges_e": {"Pt1": -0.12, "F2": -0.79, "P3": 2.56, "F4": -0.79, "F5": -0.79}, "work_function_eV": {"clean": 5.95, "with_it": 5.76}, "d_band_centre_of_the_bonded_atoms_when_clean_eV": -2.18, "largest_move_of_a_slab_atom_Å": 0.12, "wavenumbers_cm-1": "16 23 31 67 74 113 190 199 247 347 351 502 836 849 851", "poses_and_their_eV_above_it_on_the_structures_mesh": [["Pt to 3 Pt", 0.0], ["Pt to 3 Pt; P to 1 Pt", 0.53], ["Pt to 3 Pt; P to 1 Pt", 0.56]], "structure_Å": "Pt1 0.00 0.00 2.03; F2 2.46 -1.27 3.64; P3 0.89 -1.19 3.58; F4 0.60 -0.87 5.09; F5 0.58 -2.73 3.60; Pt(s) -0.65 -1.59 0.01; Pt(s) -0.97 1.32 0.02; Pt(s) 1.71 0.17 0.01"}, "run_times": ["a search for a fragment's poses with the learned potential PET-MAD (81 atoms): 794 s on 16 vCPUs (AMD EPYC).", "relaxations with a learned potential, and not DFT (81 atoms): 21 s on one shared H100.", "rev-vdW-DF2 relaxation of a slab, 6 runs (76 to 81 atoms): 85 to 487 s each on 16 vCPUs (AMD EPYC, Intel Xeon).", "rev-vdW-DF2 single point on a slab, with a search for lower electronic states, 3 runs (76 to 81 atoms): 26 to 689 s each on 16 vCPUs (AMD EPYC).", "r²SCAN+rVV10 single point on a slab, with a search for lower electronic states, 2 runs (76 to 81 atoms): 201 to 269 s each on 16 vCPUs (AMD EPYC).", "optB88-vdW single point on a slab, with a search for lower electronic states, 2 runs (76 to 81 atoms): 106 to 112 s each on 16 vCPUs (AMD EPYC, Intel Xeon).", "RPBE single point on a slab, with a search for lower electronic states, 2 runs (76 to 81 atoms): 75 to 88 s each on 16 vCPUs (AMD EPYC, Intel Xeon).", "rev-vdW-DF2 force constants of an adsorbate by finite differences in the DFT code (81 atoms): 1,496 s on 16 vCPUs (Intel Xeon)."]}